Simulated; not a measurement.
{"formula": "Ni2Cu3", "space_group": "R-3m", "property": "relaxed structure and formation energy", "method": {"name": "r²SCAN", "program": "dft", "known_error": "On magnetic metals in our tests, it missed measured formation enthalpies by 0.08 eV per atom and volumes by 2% on average. Its competing phases and elements may have used any of our builds. Put on one zero, their energies agreed within 0.13 meV per atom in nine of ten, but about one magnetic run in fifty ended in another state."}, "notes": ["A learned potential took the relaxation's first steps, and DFT finished it. No distortion of lower symmetry was looked for, except any that an order of spins or orbitals brings, so the crystal may be unstable against one.", "The hull is built from a list of measured and predicted phases of these elements, in the same method. Most of those were relaxed by a learned potential and then loosely by DFT, which in a few left the potential's cell as it was.", "In our tests the cohesive energies of 22 transition metals missed by 0.4 eV per atom on average, and a compound carries its elements' errors in proportion.", "The states at the Fermi level are averaged over about 0.1 eV.", "A label such as Cu1 counts that element's sites, in the structure's order.", "The formation energy is relative to ferromagnetic fcc Ni and fcc Cu."], "caution": "Some of these results are doubtful; see the notes after them.", "structure": {"cell": {"a": 2.489, "c": 30.677}, "sites": [["Ni", "6c", 0, 0, 0.3998], ["Cu", "3a", 0, 0, 0], ["Cu", "6c", 0, 0, 0.2006]], "relaxed_in": "r²SCAN", "before_relaxation": {"source": "a calculated one from the Alexandria database", "space_group": "R-3m", "cell": {"a": 2.523, "c": 31.048}, "sites": [["Ni", "6c", 0, 0, 0.3998], ["Cu", "3a", 0, 0, 0], ["Cu", "6c", 0, 0, 0.2007]]}}, "values": {"formation_energy_eV_per_atom": 0.029, "energy_above_hull_meV_per_atom": 29, "cohesive_energy_eV_per_atom": 4.17, "band_gap_eV": 0.0, "states_at_fermi_level_per_eV_per_atom": 0.53, "unenhanced_sommerfeld_coefficient_mJ_per_K2_per_mol_of_atoms": 1.25, "density_g_per_cm3": 9.33, "volume_Å3_per_atom": 10.97, "magnetic_order": "ferromagnetic", "kind_of_order_is_decided_in_this_method": false, "net_moment_μB_per_formula_unit": 0.69, "dimensions_of_bonding": 3, "is_polar": false, "nearest_neighbours_Å": {"Cu–Cu": 2.49, "Ni–Ni": 2.49}, "neighbours": {"Ni": "6 Ni at 2.49 Å and 6 Cu at 2.49 Å [cuboctahedron]", "Cu1": "6 Cu at 2.49 Å and 6 Ni at 2.49 Å [cuboctahedron]", "Cu2": "9 Cu (6 at 2.49 and 3 at 2.53 Å) and 3 Ni at 2.49 Å [cuboctahedron]"}, "lowest_mixture_of_other_formulas": [{"formula": "Cu", "share_of_atoms": 0.6}, {"formula": "Ni", "share_of_atoms": 0.4}], "energy_above_that_mixture_meV_per_atom": 29}, "notes_on_the_results": {"notes": ["Learned potentials relaxed some other structures of this formula and put them higher, and DFT didn't calculate them. The nearest is in space group P4/mmm, and is estimated to lie about 65 meV per atom higher.", "The relaxed crystal is itself among the listed phases, one from Alexandria.", "The magnetic order is undecided, since the lowest states are too close to rank with confidence. DFT often gives a metal weak moments that the real one lacks, so this one's may not be real."]}, "run_times": {"relaxation_and_ground_state": ["The learned potential PET-OMat, first guess at the structure, which DFT may not use (5 atoms): 10 s on 4 vCPUs (AMD EPYC).", "r²SCAN single point, 10 runs: from 7 s (5 atoms, 196 k-points, spin-polarised) to 36 s (5 atoms, 1,600 k-points, spin-polarised) on 4 vCPUs (AMD EPYC), summing to 2.5 min.", "r²SCAN relaxation, 2 runs (5 atoms, 675 k-points, spin-polarised, 6 steps): 14 to 18 s each on 4 vCPUs (AMD EPYC).", "r²SCAN relaxation, 2 runs (5 atoms, 1,600 k-points, spin-polarised, 5 steps): 14 to 21 s each on 16 vCPUs (AMD EPYC).", "r²SCAN single point, 4 runs (10 atoms, 392 k-points, spin-polarised, light settings): 30 to 34 s each on 16 vCPUs (AMD EPYC), summing to 2.1 min.", "r²SCAN single point with band energies (5 atoms, 1,600 k-points, bands at 525 k-points, spin-polarised): 15 s on 16 vCPUs (AMD EPYC).", "Together these used 60 vCPU-minutes."]}}